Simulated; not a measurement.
{"formula": "AlTaO4", "space_group": "Pbcn", "property": "lattice thermal conductivity", "of": {"temperature_K": 600}, "method": {"name": "the phonons' Boltzmann equation with three-phonon, four-phonon and isotope scattering, and wave-like tunnelling between branches, on forces from r²SCAN", "program": "The DFT code, phono3py 4.13 and FourPhonon 1.3, with our own scripts for the force constants", "known_error": "In our test of r²SCAN near 300 K on 44 crystals that are bonded in three dimensions, it lay typically 13% above single crystals' measured values and 50% above polycrystals', and one in ten was off by a factor of 2."}, "notes": ["The conductivity is a mean over directions, for the perfect lattice as it is at 0 K, whether or not that survives to this temperature.", "The force constants were fitted to the forces in 58 randomly displaced supercells, with Born charges found by perturbation theory with r²SCAN.", "The strongest bonds set the cubic forces' share, which says little of a loosely held atom.", "The carriers' medians are weighted by the heat that each mode carries, and that of the free path needn't be the product of the other two. These medians follow whichever modes still carry the heat, so more scattering can raise them.", "Branches are counted from the lowest at each wavevector.", "The phonons' mesh has 243 wavevectors, and a listed mode's share of the heat is that of all its equivalent wavevectors together. The modes nearest Γ also stand for the longer waves that the mesh misses, so their shares, and those of the lowest frequencies, depend on the mesh.", "Tunnelling between branches is in the conductivity, and is left out of the shares of the heat and of the medians. Tunnelling isn't calculated again for any figure in grains, with one isotope or without four-phonon scattering.", "The grains' walls are taken to scatter every phonon.", "Wavevectors q are in the reciprocal axes of the conventional cell.", "The values leave out spin–orbit coupling.", "The remaining notes are on the crystal's structure and ground state.", "In a wide-gap oxide of Ti, V, Nb, Ta, Mo or W, the gap in r²SCAN is typically 0 to 15% below the measured edge of absorption, by our tests."], "structure": {"cell": {"a": 4.473, "b": 11.287, "c": 4.758}, "sites": [["Al", "4c", 0, 0.0652, 0.25], ["Ta", "4c", 0, 0.3319, 0.25], ["O", "8d", 0.2261, 0.1873, 0.081], ["O", "8d", 0.2329, 0.0574, 0.577]], "relaxed_in": "r²SCAN", "starting_structure": "a measured one from the Crystallography Open Database"}, "values": {"conductivity_W_per_m_K": 5.4, "conductivity_by_axis_W_per_m_K": {"a": 6.5, "b": 3.5, "c": 6.1}, "isotopically_pure_conductivity_W_per_m_K": 5.4, "conductivity_in_100_nm_grains_W_per_m_K": 4.3, "lattice_thermal_diffusivity_mm2_per_s": 1.4, "isochoric_heat_capacity_MJ_per_m3_K": 3.73, "heat_carriers": {"median_free_path_nm": 15, "median_speed_km_per_s": 3.3, "median_lifetime_ps": 4.4, "percent_of_heat_capacity_that_carries_half_the_heat": 0.81}, "frequency_below_which_heat_is_carried_cm-1": {"50%": 93, "90%": 325}, "percent_of_heat_by_frequency_cm-1": {"0 to 50": 17, "50 to 100": 37, "100 to 150": 20, "150 to 200": 8, "200 to 250": 2, "250 to 300": 4, "300 to 350": 4, "350 to 400": 2, "400 to 450": 2, "450 to 500": 1, "over 500": 4}, "percent_of_heat_by_branch": {"1": 21, "2": 15, "3": 19, "4": 4, "5": 8, "6": 3, "7 to 72": 29}, "modes_that_carry_the_most_heat": [{"branch": 3, "at": "q = (1/9, 0, 0)", "equivalent_wavevectors": 2, "frequency_cm-1": 60, "speed_km_per_s": 7.0, "lifetime_ps": 25, "percent_of_heat": 7.0}, {"branch": 3, "at": "q = (0, 1/3, 0)", "equivalent_wavevectors": 2, "frequency_cm-1": 73, "speed_km_per_s": 7.0, "lifetime_ps": 9.7, "percent_of_heat": 3.6}, {"branch": 3, "at": "q = (0, 0, 1/9)", "equivalent_wavevectors": 2, "frequency_cm-1": 57, "speed_km_per_s": 6.9, "lifetime_ps": 14, "percent_of_heat": 3.2}, {"branch": 1, "at": "q = (1/9, 0, 1/9)", "equivalent_wavevectors": 4, "frequency_cm-1": 40, "speed_km_per_s": 3.1, "lifetime_ps": 31, "percent_of_heat": 2.9}, {"branch": 3, "at": "q = (1/9, 0, 1/9)", "equivalent_wavevectors": 4, "frequency_cm-1": 90, "speed_km_per_s": 6.9, "lifetime_ps": 5.2, "percent_of_heat": 2.4}, {"branch": 1, "at": "q = (0, 0, 1/9)", "equivalent_wavevectors": 2, "frequency_cm-1": 33, "speed_km_per_s": 4.2, "lifetime_ps": 26, "percent_of_heat": 2.3}, {"branch": 1, "at": "q = (1/9, 1/3, 0)", "equivalent_wavevectors": 4, "frequency_cm-1": 47, "speed_km_per_s": 3.3, "lifetime_ps": 18, "percent_of_heat": 2.2}, {"branch": 5, "at": "q = (1/9, 1/3, 1/9)", "equivalent_wavevectors": 8, "frequency_cm-1": 113, "speed_km_per_s": 5.1, "lifetime_ps": 4.5, "percent_of_heat": 2.1}], "heat_capacity_weighted_anharmonic_linewidth_percent_of_frequency": 3.0, "cubic_forces_at_classical_thermal_displacements_percent_of_harmonic": 18, "four_phonon_percent_of_heat_carrying_phonons_scattering": 8, "tunnelling_percent_of_conductivity": 18}, "ground_state": {"method": "r²SCAN", "program": "dft", "energy_above_hull_meV_per_atom": 0, "magnetic_order": "none"}, "notes_on_the_results": {"notes": ["The conductivity would be 7% higher without four-phonon scattering, and unchanged in the relaxation-time approximation.", "Our own correction for the longest sound waves, which phono3py's mesh samples poorly, gives 13% of the conductivity.", "A separate calculation of its harmonic spectrum, by frozen waves, found no imaginary mode at its own wavevectors."]}, "run_times": {"this_property": ["Drawing of randomly displaced supercells: 2 s on 4 vCPUs (Intel Xeon).", "r²SCAN single point, 54 runs: from 7 s (72 atoms, 2×2×2 k-mesh) to 54 s (120 atoms, 2×2×2 k-mesh) on 16 vCPUs, summing to 18 min.", "r²SCAN single point, 8 runs: from 19 s to 31 s (both of those: 72 atoms, 4 k-points) on 4 vCPUs, summing to 3.3 min.", "r²SCAN DFPT permittivity and Born charges with their ground state (24 atoms, 40 k-points, 192-point k-mesh for the field's response in a reduced basis): 99 s on 16 vCPUs (AMD EPYC).", "phono3py and FourPhonon, phonon Boltzmann transport with three-phonon scattering and randomly sampled four-phonon processes, after a fit of force constants to given forces (24 atoms, 243 three-phonon q-points): 8.4 min on 16 vCPUs (Intel Xeon).", "Together these used 7.7 vCPU-hours."]}}